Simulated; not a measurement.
{"formula": "K2Pb(SO4)2", "space_group": "R-3m", "property": "point defect", "of": {"defect": "Cl on O's site", "site": ["O", "6c", 0, 0, 0.3315]}, "method": {"name": "HSE06 supercell at one k-point, with the atoms held where r²SCAN left them after a search in PBEsol, and corrected for its size", "program": "VASP 6.6.1, with our DFT code for the band gap and the permittivities, and pydefect 0.10.1 for the correction", "known_error": "Twenty donors' levels were 0.13 eV from measured ones on average, but the eight deeper than 0.1 eV were 0.3 off and the worst 1.2."}, "notes": ["Charges from +1 to −1 were calculated, in a supercell of 78 atoms whose images lie 10.9 Å apart. There, at one mean-value k-point, away from Γ, VASP relaxed twelve defect structures with PBEsol, and then, with r²SCAN, the best at each charge that the defect held. A relaxation stops, often at its first step in the second functional, once it is predicted to gain under 4 meV more in the first or 8 meV in the second, and that gain is counted. One that runs out of steps may have up to 50 meV left. The size correction (after Kumagai and Oba) uses a static permittivity of 8 to 45 by axis. Of two sites it is on the one that is lowest at a charge of +1, by 0.19 eV in PBEsol. Its other charges were started only there, and on another site its levels may differ.", "Only the nearest neighbours are listed, so longer bonds may be left out.", "In such a compound of Pb, HSE06's gap may be too wide as well as too narrow, and the levels' depths err with it.", "The remaining notes are on the crystal's structure and ground state.", "The gap in r²SCAN is typically 20 to 30% too narrow, by our tests.", "With spin–orbit coupling a gap in r²SCAN is usually too narrow, so it needn't be nearer the real one than the gap without."], "caution": "Some of these results are doubtful; see the notes after them.", "structure": {"cell": {"a": 5.495, "c": 20.831}, "sites": [["K", "6c", 0, 0, 0.2019], ["Pb", "3a", 0, 0, 0], ["S", "6c", 0, 0, 0.4022], ["O", "6c", 0, 0, 0.3315], ["O", "18h", 0.1471, 0.8529, 0.5734]], "relaxed_in": "r²SCAN", "starting_structure": "a measured one from the Crystallography Open Database"}, "values": {"host_band_gap_eV": 6.07, "stable_charges": [1, -1], "transition_levels": [{"charges": "+1/-1", "above_valence_band_eV": 3.02, "below_conduction_band_eV": 3.05}]}, "ground_state": {"method": "r²SCAN", "program": "our DFT code", "energy_above_hull_meV_per_atom": 0, "magnetic_order": "none"}, "notes_on_the_results": {"notes": ["VASP then ran HSE06 on four of the defect's structures and on the perfect cell, with the atoms held. Those are the states that were stable in r²SCAN or might become so, and the hybrid hasn't tested any other charge. The valence-band top is the perfect cell's highest level, moved by r²SCAN's step from its k-point to the true top, and the gap of 6.1 eV is HSE06's by our DFT code. These values leave out spin–orbit coupling, which narrows the ground state's gap by 0.72 eV.", "As the Fermi level rises through the gap, the defect's charge goes from +1 to −1. (+1/−1) lies 3.02 eV above the valence-band top and 3.05 eV below the conduction-band bottom. It takes more than one electron at once (negative U), and there the charge 0 lies 0.52 eV higher.", "Counting from the valence-band top, the study from r²SCAN's energies, in the same gap, has (+1/−1) at 2.95 eV.", "At a charge of +1, it has 1 S at 2.06 Å and 1 K at 2.85 Å, where O had 1 S at 1.47 Å and 1 K at 2.70 Å. At a charge of −1, it has 1 K at 2.74 Å, 3 Pb at 2.85 Å, 12 O at 2.94 to 3.25 Å and 1 S at 3.14 Å, where O had 1 S at 1.47 Å, 12 O at 2.43 to 3.35 Å and 1 K at 2.70 Å, and lies 0.4 Å off the site, and one S atom has moved 1.3 Å away from the defect's site.", "At a charge of −1, HSE06 leaves a force of 1.0 eV/Å, net of any in the perfect cell, on an atom, so that state might gain up to some tenths of an eV by relaxing.", "The remaining notes are on the crystal's structure and ground state.", "Learned potentials relaxed some other structures of this formula and put them higher, and DFT didn't calculate them, so one may still be lower."]}, "run_times": {"this_property": ["Our DFT code, r²SCAN single point, 2 runs (13 atoms): 7 s (108 k-points) and 9 s (245 k-points) on 4 vCPUs (AMD EPYC).", "Our DFT code, HSE06 single point with band energies (13 atoms, 36 k-points, bands at 3 k-points): 33 s on 16 vCPUs (AMD EPYC).", "Our DFT code, r²SCAN single point with band energies (13 atoms, 108 k-points, bands at 4 k-points): 6 s on 4 vCPUs (AMD EPYC).", "Our DFT code, r²SCAN DFPT Γ-point phonons, permittivity and Born charges with their ground state (13 atoms, 108 k-points, further k-points of its own for the field's response): 24 s on 16 vCPUs (AMD EPYC).", "pydefect, finite-size charge corrections, 20 runs: 3 to 4 s each on 4 vCPUs (AMD EPYC), summing to 65 s.", "Its runs, timed or not, include those on the perfect crystal, and the semilocal search for the defect's structures."]}}